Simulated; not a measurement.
{"formula": "Cr3Co3B4", "space_group": "Amm2", "property": "plasma frequency and Fermi velocity", "method": {"name": "r²SCAN", "program": "The DFT code and BoltzTraP2 26.3.1", "known_error": "In our tests on 28 metals, its plasma frequencies missed the measured ones by 13% in the median and were mostly too high, most of all in the magnets Fe and FeSn, at 1.7 and 2.6 times the measured."}, "notes": ["BoltzTraP2 interpolated the bands from 375 irreducible k-points. The sums over the Fermi surface are at 300 K, without spin–orbit coupling. The plasma frequency is Drude's, unscreened. All electrons are taken to have one mean free path λ, which isn't calculated. Correlations that make electrons heavier are left out.", "These are the figures of the magnetic order that is given, and can change much with that order.", "The remaining notes are on the crystal's structure and ground state.", "r²SCAN puts the magnetic metals Cr, Fe and Co too low in energy beside many of their compounds, so one that has been made can seem unstable, most of all where that element is among its competing phases.", "r²SCAN can give a metal moments that are too large, or that the real one lacks, and can choose the wrong order."], "caution": "The crystal's structure or ground state is in some doubt; see the notes after the results.", "structure": {"cell": {"a": 3.16, "b": 7.512, "c": 7.336}, "sites": [["Cr", "2a", 0, 0, 0], ["Cr", "4d", 0, 0.1769, 0.3301], ["Co", "2a", 0, 0, 0.6504], ["Co", "4e", 0.5, 0.2476, 0.0781], ["B", "2b", 0.5, 0, 0.2115], ["B", "2b", 0.5, 0, 0.4587], ["B", "4e", 0.5, 0.1177, 0.8223]], "relaxed_in": "r²SCAN", "starting_structure": "a calculated one, made by putting other elements into a structure from the Materials Project or the Crystallography Open Database and relaxing it with the learned potential PET-OMat"}, "values": {"plasma_frequency_eV": 2.74, "rms_fermi_velocity_1e5_m_per_s": 2.12, "resistivity_times_mean_free_path_1e-16_ohm_m2": 15.1, "lowest_plasma_frequency_eV": 2.53, "highest_plasma_frequency_eV": 3.09, "resistivity_times_mean_free_path_along_best_axis_1e-16_ohm_m2": 12.0, "resistivity_times_mean_free_path_along_worst_axis_1e-16_ohm_m2": 18.2, "spin_polarisation_of_current_percent": -4}, "ground_state": {"method": "r²SCAN", "program": "dft", "energy_above_hull_meV_per_atom": 60, "magnetic_order": "ferrimagnetic", "kind_of_order_is_decided_in_this_method": false}, "notes_on_the_results": {"notes": ["The plasma frequency is 3.09 eV along a, 2.58 along c and 2.53 along b, with a root mean square of 2.74.", "The resistivity times λ is 12.0 × 10⁻¹⁶ Ω m² along a, 16.4 along c and 18.2 along b, with a harmonic mean of 15.1.", "The mean plasma frequency is 1.90 eV for the majority spin and 1.98 eV for the minority spin, which add in squares. In these sums the two spins have 0.29 and 0.27 states per eV and atom, with root-mean-square velocities of 2.03 and 2.21 × 10⁵ m/s. With one relaxation time, the current's spin polarisation is 4%, in favour of the minority spin.", "The remaining notes are on the crystal's structure and ground state.", "The magnetic order is undecided, since the lowest states are too close to rank with confidence."]}, "run_times": {"this_property": ["r²SCAN single point with band energies, 3 runs (10 atoms, 1,000 k-points, spin-polarised): from 30 s (bands at 155 k-points) to 38 s (bands at 320 k-points) on 16 vCPUs (AMD EPYC), summing to 1.7 min.", "BoltzTraP2, band interpolation and Boltzmann transport, 2 runs (10 atoms, 12 bands): 5 s (155 irreducible k-points) and 6 s (375 irreducible k-points) on 4 vCPUs (AMD EPYC).", "Together these used 28 vCPU-minutes."]}}